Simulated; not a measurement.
{"formula": "LuNbO4", "space_group": "C2/c", "property": "barrier to an ion's migration", "of": {"ion": "O", "charge": -2, "mechanism": "vacancy", "path": "the easiest"}, "method": {"name": "HSE06 in a supercell, on paths from nudged elastic bands in the learned potential PET-MAD", "program": "The DFT code, with UPET 0.3.1 and ASE 3.30 for the paths", "known_error": "In our tests on 21 barriers of charged defects in insulators, nearly all of them vacancies, HSE06 missed the measured one by 0.16 eV on average and was too low in 17, where r²SCAN missed by 0.13 eV."}, "notes": ["The barrier is the least energy, above the lowest form of one isolated vacancy, at which the hops that were found join into an endless path. The energy to make the vacancy, its binding to other defects, and zero-point motion are left out.", "The supercell has 72 atoms and repeats every 10.0 Å, with the crystal's lattice held. The vacancy is made by removing O²⁻, against a uniform background charge, so no polaron goes with it. The lattice is r²SCAN's, and HSE06's own could give another barrier. The potential has no notion of charge, so its own energies may be those of another charge.", "The potential's own values come from structures that the learned potential PET-MAD relaxed and DFT didn't. The potential was trained on r²SCAN, and has no notion of charge.", "HSE06 samples the supercell's whole zone with one special k-point.", "Within one search, any second potential only recalculates the energies, with no atom moved, and its figures aren't given here.", "An element's sites are numbered in the order in which the structure lists them.", "Fixed settings of the search for hops, unless a run says otherwise: BFGS relaxes the defect's forms to 0.015 eV/Å or for 150 steps, whichever comes first. A band starts with 5 to 9 images between its ends, and has springs of 1 eV/Å² and the improved tangent. FIRE moves it to 0.3 eV/Å or for 25 steps, and then, with its top image climbing and looser limits for the others, to 0.04 eV/Å or for 80 steps. A band that passes a resting place is split there. A top image that hasn't settled is then moved on its own, by BFGS. A hop is given up if its ends relax to other places, if over 0.12 eV/Å is left on its top image, or if an atom jumps over 2.2 Å between images. In a larger cell BFGS relaxes each form and saddle to 0.01 eV/Å or for 110 steps, with a saddle kept from moving along its band. Any band still running 120 minutes into the search is stopped, and so is any relaxation at 180 minutes.", "Fixed settings of DFT's correction of a hop: it takes up to 10 quasi-Newton steps, which start from the potential's force constants and move no atom over 0.2 Å. They end once the next is predicted to change the energy by under 0.02 eV, or 0.06 after the last that is allowed, and that change is added. A saddle whose first forces reach 0.15 eV/Å (rms) is also tested by a step off it, if any step is left. HSE06 takes its own such steps after the semilocal functional's, from that one's geometry and force constants wherever it has settled the cell.", "The remaining notes are on the crystal's structure and ground state.", "In a wide-gap oxide of Ti, V, Nb, Ta, Mo or W, the gap in r²SCAN is typically 0 to 15% below the measured edge of absorption, by our tests."], "caution": "Some of these results are doubtful; see the notes after them.", "structure": {"cell": {"a": 7.014, "b": 10.833, "c": 5.054, "beta": 132.17}, "sites": [["Lu", "4e", 0, 0.1282, 0.25], ["Nb", "4e", 0, 0.6097, 0.25], ["O", "8f", 0.1651, 0.2881, 0.6631], ["O", "8f", 0.2499, 0.0324, 0.793]], "relaxed_in": "r²SCAN", "starting_structure": "a calculated one from the Materials Project"}, "values": {"barrier_eV": 0.62, "path_crosses_the_crystal": "along c", "hops_calculated_in_DFT": [{"between": "O1 and O1", "length_Å": 2.87, "saddle_above_the_lowest_form_eV": 0.39}, {"between": "O2 and O2", "length_Å": 2.71, "saddle_above_the_lowest_form_eV": 0.43}, {"between": "O2 and O2", "length_Å": 2.62, "direction": "in the bc plane", "saddle_above_the_lowest_form_eV": 0.62}, {"between": "O1 and O2", "length_Å": 2.69, "saddle_above_the_lowest_form_eV": 0.82}], "energy_above_the_lowest_form_eV": {"O1": 0.0, "O2": 0.09}, "neighbours_of_the_moving_ion": {"at_the_limiting_saddle": "1 Nb at 1.94 Å and 1 Lu at 2.23 Å", "nearest_other_atom_there": "O at 2.57 Å", "nearest_Nb_there_had_they_not_moved": "1.82 Å", "nearest_Nb_when_it_is_on_its_lattice_site": "1 at 1.92 Å"}, "by_the_learned_potential_alone": {"barrier_without_size_correction_eV": null, "energies_along_the_limiting_hop_without_size_correction_eV": [0.0, 0.15, 0.49, 0.59, 0.42, 0.17, 0.0], "limiting_hop_bows_by_Å": 0.0}}, "ground_state": {"method": "r²SCAN", "program": "dft", "energy_above_hull_meV_per_atom": 0, "magnetic_order": "none"}, "notes_on_the_results": {"notes": ["As the potential relaxes it in this supercell, without DFT, the vacancy is lowest at O2. It is 0.06 eV higher at O1.", "The barrier isn't corrected for the strain between the defect and its periodic copies, which is often worth 0.1 eV. The potential's correction, from a cell of 288 atoms (14.8 Å), wasn't applied, since its energies, on structures that it relaxed and DFT didn't, shift there against each other by up to 0.36 eV, which is more than strain would explain, so the cell's size may matter more than usual. By a sum over point charges, the charge's interaction with its copies makes the barrier too high by about 0.4 eV divided by the static permittivity, which wasn't calculated.", "For comparison, r²SCAN by the DFT code puts the limiting saddle 0.55 eV above the same form of the vacancy, in the same supercell, where HSE06 has 0.62.", "On the vacancy as r²SCAN had relaxed it, HSE06 found forces of 0.37 eV/Å (rms), and took 1 step, which moved atoms by up to 0.04 Å. On the saddle as r²SCAN had relaxed it, HSE06 found forces of 0.38 eV/Å (rms), and took 1 step, which moved atoms by up to 0.11 Å.", "HSE06's barrier was sought only for the easiest path. In the semilocal functional, the easiest path takes 0.55 eV, and joining hops into one network in all three directions takes 0.79 eV, by a calculation that rests partly on structures which only the potential relaxed.", "The potential's own barrier has no value, since the top of a hop that may decide the barrier changes from 0.59 to 0.41 eV between supercells of 72 and 288 atoms. Taken as they stand, its energies give 0.59 eV in this supercell.", "The search follows a limited number of forms and hops, and can miss a lower path. Of 17 candidate hops, 9 were followed to a saddle, and 1 of those proved to be several hops in a row."]}, "run_times": {"this_property": ["HSE06 single point, 17 runs: from 9 s (12 atoms, 3×3×3 k-mesh) to 52 s (71 atoms, 1 k-point, charged cell) on 16 vCPUs, summing to 11 min.", "r²SCAN single point, 20 runs: from 7 s (12 atoms, 3×3×3 k-mesh) to 24 s (71 atoms, 1 k-point, charged cell) on 4 vCPUs (AMD EPYC), summing to 6.3 min.", "The learned potential PET-MAD, relaxations and nudged elastic bands for a vacancy's hops (71 atoms, at least 9 paths, minima and saddles relaxed again with 287 atoms): 7.2 min on 16 vCPUs (Intel Xeon).", "The learned potential PET-MAD, finite-difference Hessian to precondition DFT's steps, 6 runs (71 atoms): 50 to 63 s each on 4 vCPUs (AMD EPYC), summing to 5.5 min.", "Together these used 5.7 vCPU-hours."]}}